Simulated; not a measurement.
{"series": "Core levels after a step on Si(100)-(2×1), with one H on each dimer atom: SiH₂L₂ binds at Si–H and loses L as HL", "what_changes": "the ligand L", "about": "These values are gathered from the members' own records, and the series may have further members that aren't given here. A pair of members is compared in the methods that have both. The methods disagree on it if two put it in opposite orders, each by more than any stated margin, and it's otherwise too close to tell if one is within that margin. Signs are counted likewise. A percentage is null where the mean size is within the margin. Agreement between methods doesn't show that they're right.", "quantities": [{"quantity": "Si 2p3/2 binding energy from the clean face's vacuum level, in eV", "methods_and_checks": ["Plane-wave PAW DFT in VASP 6.6.1, as the difference of total energies with and without a core hole, corrected on a surface for the hole's periodic images. Each functional takes the same structure, which r²SCAN+rVV10 in our DFT code relaxed, mostly from a learned potential's proposal. Each element's binding energies are tied to one measured line, so the functionals' agreement on their size shows little, and it's their changes between members that test them. The runs have a frozen core, and on our test molecules r²SCAN's 2p shifts of Al, Si, P and S were on average 6 to 7% larger than all-electron PySCF's, by up to 0.6 eV, and some metals' were off by as large a share or more. A small shift whose initial- and final-state parts nearly cancel can be off by a larger one. A member with unlike atoms of an element gives the sort that its note names. Unless the quantity names an element, that atom can be of another element from one member to the next, as the one that binds comes first. Outside metals each face has its own zero, its vacuum level, so a change of binding energy between faces includes that of their potentials, and spectra wouldn't show it as it stands. Members can differ in their site and coverage, and their own records have the known errors."], "members": [{"member": "I", "note": "2p3/2 of Si in H2ISi, bonded to 2 H and I, and to Si of the surface; its sort is unchecked against measurements", "r²SCAN": 105.37, "HSE06": 105.42, "PBEsol": 105.34}, {"member": "NEt₂", "note": "2p3/2 of Si in C4H12NSi, bonded to 2 H and N, and to Si of the surface; its sort is unchecked against measurements", "r²SCAN": 104.92, "HSE06": 104.94, "PBEsol": 104.9}], "agreement": {"margin": 0.1, "all methods": {"on_each_member's_sign": {"agree": 2, "disagree": 0}, "on_each_pair's_order": {"agree": 1, "disagree": 0}}, "HSE06 against r²SCAN": {"on_each_member's_sign": {"agree": 2, "disagree": 0}, "on_each_pair's_order": {"agree": 1, "disagree": 0}, "mean_difference": 0.035, "mean_absolute_difference_as_percent_of_the_mean_size": 0.0, "mean_absolute_difference_in_changes_between_members_as_percent_of_their_mean_size": 6.7}, "PBEsol against r²SCAN": {"on_each_member's_sign": {"agree": 2, "disagree": 0}, "on_each_pair's_order": {"agree": 1, "disagree": 0}, "mean_difference": -0.025, "mean_absolute_difference_as_percent_of_the_mean_size": 0.0, "mean_absolute_difference_in_changes_between_members_as_percent_of_their_mean_size": 2.2}}}, {"quantity": "shift from the substrate's own line, of a surface atom that the species has changed, in eV", "methods_and_checks": ["Plane-wave PAW DFT in VASP 6.6.1, as the difference of total energies with and without a core hole, corrected on a surface for the hole's periodic images. Each functional takes the same structure, which r²SCAN+rVV10 in our DFT code relaxed, mostly from a learned potential's proposal. Each element's binding energies are tied to one measured line, so the functionals' agreement on their size shows little, and it's their changes between members that test them. The runs have a frozen core, and on our test molecules r²SCAN's 2p shifts of Al, Si, P and S were on average 6 to 7% larger than all-electron PySCF's, by up to 0.6 eV, and some metals' were off by as large a share or more. A small shift whose initial- and final-state parts nearly cancel can be off by a larger one. A member with unlike atoms of an element gives the sort that its note names. Unless the quantity names an element, that atom can be of another element from one member to the next, as the one that binds comes first. Outside metals each face has its own zero, its vacuum level, so a change of binding energy between faces includes that of their potentials, and spectra wouldn't show it as it stands. Members can differ in their site and coverage, and their own records have the known errors."], "members": [{"member": "I", "note": "2p3/2 of surface Si bonded to 3 Si, and to Si of the species; its sort is unchecked against measurements", "r²SCAN": 0.16, "HSE06": 0.17, "PBEsol": 0.15}, {"member": "NEt₂", "note": "2p3/2 of surface Si bonded to 3 Si, and to Si of the species; its sort is unchecked against measurements", "r²SCAN": -0.09, "HSE06": -0.08, "PBEsol": -0.09}], "agreement": {"margin": 0.1, "all methods": {"on_each_member's_sign": {"agree": 1, "disagree": 0, "too_close_to_tell": 1}, "on_each_pair's_order": {"agree": 1, "disagree": 0}}, "HSE06 against r²SCAN": {"on_each_member's_sign": {"agree": 1, "disagree": 0, "too_close_to_tell": 1}, "on_each_pair's_order": {"agree": 1, "disagree": 0}, "mean_difference": 0.01, "mean_absolute_difference_as_percent_of_the_mean_size": 8.0, "mean_absolute_difference_in_changes_between_members_as_percent_of_their_mean_size": 0.0}, "PBEsol against r²SCAN": {"on_each_member's_sign": {"agree": 1, "disagree": 0, "too_close_to_tell": 1}, "on_each_pair's_order": {"agree": 1, "disagree": 0}, "mean_difference": -0.005, "mean_absolute_difference_as_percent_of_the_mean_size": 4.0, "mean_absolute_difference_in_changes_between_members_as_percent_of_their_mean_size": 4.0}}}]}